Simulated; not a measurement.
{"formula": "Ta3Co3C", "space_group": "Fd-3m", "property": "magnetocrystalline anisotropy and orbital moments", "method": {"name": "r²SCAN with spin–orbit coupling, by second variation with a local stand-in for r²SCAN's exchange–correlation kernel in the spins' response", "program": "dft", "known_error": "We haven't tested its orbital moments against measurements."}, "notes": ["Orbital moments are means over a site's atoms, within atomic spheres, in second variation, and positive where parallel to the atom's spin.", "The finest k-mesh has 125 points, with 197 empty bands and a smearing of 0.1 eV.", "An element's sites are numbered as they come in the structure.", "The remaining notes are on the crystal's structure and ground state.", "r²SCAN puts the magnetic metals Cr, Fe and Co too low in energy beside many of their compounds, so one that has been made can seem unstable, most of all where that element is among its competing phases.", "r²SCAN can give a metal moments that are too large, or that the real one lacks, and can choose the wrong order."], "structure": {"origin_choice": 2, "cell": {"a": 11.317}, "sites": [["Ta", "48f", 0.4317, 0.125, 0.125], ["Co", "16c", 0, 0, 0], ["Co", "32e", 0.2025, 0.2025, 0.2025], ["C", "16d", 0.5, 0.5, 0.5]], "relaxed_in": "r²SCAN", "starting_structure": "a calculated one from the Materials Project"}, "values": {"anisotropy_constant_MJ_per_m3": null, "spin_magnetisation_T": 0.55, "orbital_moments_μB": {"spins along a": {"Ta": 0.004, "Co1": 0.119, "Co2": 0.113}}}, "ground_state": {"method": "r²SCAN", "program": "dft", "energy_above_hull_meV_per_atom": 57, "magnetic_order": "ferromagnetic"}, "notes_on_the_results": {"notes": ["Spin–orbit coupling is added to the collinear state by second variation. In r²SCAN the spin moments within atomic spheres are Ta −0.03, Co1 1.72, Co2 1.64 μB.", "The crystal and its order are cubic, so to second order in the coupling no direction is favoured. The fourth-order constant that is left isn't calculated. In a metal it is usually some hundredths of a MJ/m³, but can be much more where an atom has a large orbital moment."]}, "run_times": {"this_property": ["r²SCAN single point with force-theorem magnetic anisotropy (28 atoms, 5×5×5 k-mesh, spin-polarised): 2.0 min on 16 vCPUs (Intel Xeon)."]}}